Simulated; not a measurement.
{"formula": "Rb", "space_group": "Im-3m", "property": "relaxed structure and ground state", "method": {"name": "PBE0", "program": "dft", "in_general": "The crystal is relaxed with density functional theory in a plane-wave PAW code, using PBE0, a hybrid functional with a quarter of exact exchange, with spin. DFT starts from a learned potential's guess (PET-MAD or PET-OMat) where that lies near the starting structure, and from the starting structure too where the guess goes far. A few collinear magnetic orders are tried wherever a moment survives, and the relaxation keeps the starting symmetry unless such an order lowers it. All this is at 0 K, for perfectly ordered crystals, without zero-point energy, spin–orbit coupling, a Hubbard U or long-range dispersion forces. Here r²SCAN relaxes each crystal first and searches its magnetic orders. PBE0 then relaxes it again on a coarser k-mesh, and its energy is corrected to the usual mesh by the change that r²SCAN shows between the two. In HSE06, where we tested it, that leaves an error of about 2 meV per atom in an insulator, and up to 20 in a metal. Where both functionals give a crystal no moments and a gap of over 0.15 eV, and r²SCAN shows that the coarser mesh displaces its structure, that is corrected in the same way."}, "notes": ["PBE0 began from r²SCAN's result, and ran on a coarser k-mesh. Its energy is corrected to the usual mesh by the change that r²SCAN shows between the two, which in a metal leaves it uncertain by 5 to 20 meV per atom."], "values": {"volume_Å3_per_atom": 94.27, "density_g_per_cm3": 1.51, "formation_energy_eV_per_atom": 0.0, "band_gap_eV": 0.0, "magnetic_order": "none"}, "structure": {"cell": {"a": 5.734}, "sites": [["Rb", "2a", 0, 0, 0]], "relaxed_in": "PBE0", "starting_structure": "a measured one from the Crystallography Open Database", "before_relaxation": {"space_group": "Im-3m", "cell": {"a": 5.609}, "sites": [["Rb", "2a", 0, 0, 0]]}}, "measured": ["Measured at 77 K: a = 5.609 Å (Kelly and Pearson, Canadian Journal of Physics, 1955; COD 9012877). The relaxed volume is 6.8% larger."], "notes_on_the_results": {"notes": ["Relaxed Rb: space group Im-3m, 1 atom in the primitive cell, 94.27 Å³ per atom, 1.51 g/cm³", "Neighbours: Rb has 8 Rb at 4.97 Å [cube].", "Formation energy: 0.000 eV per atom, from bcc Rb (space group Im-3m).", "Magnetism: no moments.", "r²SCAN had relaxed the crystal to 94.90 Å³ per atom.", "Band gap (PBE0): none, so it is a metal."]}, "run_times": {"this_calculation": ["r²SCAN single point, 3 runs (1 atom): from 2 s (8×8×8 k-mesh) to 3 s (2,048 k-points) on 4 vCPUs (Intel Xeon), summing to 8 s.", "r²SCAN relaxation, 3 runs (1 atom): from 6 s (2,048 k-points, 2 steps) to 19 s (10×10×10 k-mesh, spin-polarised, 4 steps) on 4 vCPUs (Intel Xeon), summing to 40 s.", "PBE0 relaxation (1 atom, 8×8×8 k-mesh, 4 steps): 29 s on 16 vCPUs (AMD EPYC).", "Together these used 11 vCPU-minutes."]}}